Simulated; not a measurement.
{"formula": "Y3CrB7", "space_group": "Cmcm", "property": "magnetic ground state among collinear orders", "method": {"name": "r²SCAN", "program": "dft", "known_error": "On metals of V to Ni other than oxides and halides in our tests, it told rightly whether a magnet has a net moment or is an antiferromagnet in 82 of 96, made strong magnets' net moments 14% too large on average, and gave moments to 13 of 22 that have no magnetic order. Its competing phases and elements may have used any of our builds. Put on one zero, their energies agreed within 0.13 meV per atom in nine of ten, but about one magnetic run in fifty ended in another state."}, "notes": ["The moments are spins alone, and a site's is that within a sphere whose radius is about 0.4 of its atom's shortest bond.", "A label such as Y1 counts that element's sites, in the structure's order.", "Plain r²SCAN's moments in the antiferromagnetic metals that we tested were about right where the measured ones are large, but 1 to 2 μB too high where those are about 2 μB or less. Plain r²SCAN also gives moments, small or large, to many metals that have no magnetic order."], "caution": "Some of these results are doubtful; see the notes after them.", "structure": {"cell": {"a": 3.456, "b": 15.829, "c": 9.361}, "sites": [["Y", "4c", 0, 0.2424, 0.25], ["Y", "8f", 0, 0.1054, 0.5602], ["Cr", "4c", 0, 0.0535, 0.25], ["B", "4c", 0, 0.4595, 0.25], ["B", "8f", 0, 0.2732, 0.5329], ["B", "8f", 0, 0.3694, 0.6512], ["B", "8f", 0, 0.4788, 0.5966]], "relaxed_in": "r²SCAN", "starting_structure": "a calculated one from the Alexandria database"}, "values": {"magnetic_order": "antiferromagnetic", "kind_of_order_is_decided_in_this_method": true, "net_moment_μB_per_formula_unit": 0.0, "site_moments_μB": {"Y1": [0.08, -0.08], "Cr": [1.63, -1.63], "B1": [0.04, -0.04]}, "list_of_orders": [{"order": "the ground state's order (spins opposed in none of the Cr–Cr pairs at 3.45 Å, all at 4.98 Å and none at 7.97 Å)", "energy_meV_per_magnetic_atom": -8.0}, {"order": "parallel spins", "energy_meV_per_magnetic_atom": 0}, {"order": "spins opposed in none of the Cr–Cr pairs at 3.45 Å, all at 4.98 Å and all at 7.97 Å", "energy_meV_per_magnetic_atom": 6.5}, {"order": "spins opposed in none of the Cr–Cr pairs at 3.45 Å, half at 4.98 Å and half at 7.97 Å", "energy_meV_per_magnetic_atom": 26}, {"order": "spins opposed in all of the Cr–Cr pairs at 3.45 Å, none at 4.98 Å and half at 7.97 Å", "energy_meV_per_magnetic_atom": 81}]}, "ground_state": {"method": "r²SCAN", "program": "dft", "energy_above_hull_meV_per_atom": 0}, "notes_on_the_results": {"notes": ["By their coarse meshes of k-points, the list's energies can be several meV off.", "Spins are parallel out to 3.46 Å, and opposed in all of the Cr–Cr pairs at 4.98 Å and in all at 6.06 Å. The spins form (010) layers 1.7 to 6.2 Å apart, two up and two down.", "This is the lowest state found from 15 collinear starts. The list's distances and energies, per Cr, are from rougher runs with fewer k-points, on the structure relaxed from parallel spins. With the two compared states relaxed and with the full k-points, this state lies 10.0 meV per Cr below parallel spins. The list leaves out further states, from +37 up."]}}